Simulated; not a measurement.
{"formula": "CuHg2AlS4", "space_group": "I-4", "property": "point defect", "of": {"defect": "interstitial H"}, "method": {"name": "r²SCAN supercell at one k-point, searched from several starting structures in PBEsol, corrected for its size, and set against HSE06's band edges", "program": "VASP 6.6.1, with our DFT code for the band edges and the permittivity, and pydefect 0.10.1 for the correction", "known_error": "Hydrogen's levels were 0.07 eV from measured ones on average in eight semiconductors; formation energies were 0.5 eV off for Schottky and Frenkel pairs, nearly all in halides, and a like calculation of neutral oxygen vacancies was 0.8 eV off."}, "notes": ["H₂ is taken as no richer than at 1000 K and 1 bar, and all else is at 0 K. Steam and hydrogen's other gaseous compounds are counted only as solids at 0 K, so in a crystal that hydrogen reduces easily the true formation energy is higher.", "Only its likeliest places were calculated, so a lower one may have been missed. Only the nearest neighbours are listed, so longer bonds may be left out.", "The remaining notes are on the crystal's structure and ground state.", "r²SCAN puts Cu's and Ag's filled d levels too high, so such a compound's gap is typically 0.6 to 1.1 eV too narrow, and can close."], "caution": "Some of these results are doubtful; see the notes after them.", "structure": {"cell": {"a": 5.648, "c": 10.938}, "sites": [["Cu", "2a", 0, 0, 0], ["Hg", "2b", 0, 0, 0.5], ["Hg", "2c", 0, 0.5, 0.25], ["Al", "2d", 0, 0.5, 0.75], ["S", "8g", 0.2057, 0.2531, 0.8745]], "relaxed_in": "r²SCAN", "starting_structure": "a calculated one from the Alexandria database"}, "values": {"host_band_gap_eV": 1.33, "stable_charges": [1, 0], "transition_levels": [{"charges": "+1/0", "above_valence_band_eV": 1.33, "below_conduction_band_eV": 0.01, "kind": "shallow donor"}], "formation_energy_with_fermi_level_at_valence_band_top_eV": {"+1": 0.37, "0": 1.7, "-1": 3.57}, "formation_energy_with_fermi_level_in_mid_gap_eV": 1.04, "growth_for_these_energies": {"favours_the_defect": "most", "chemical_potentials_from_elements_at_0_K_eV": {"H": -0.71}, "in_equilibrium_with": ["H₂ gas at 1000 K and 1 bar"]}}, "ground_state": {"method": "r²SCAN", "program": "our DFT code", "energy_above_hull_meV_per_atom": 16, "magnetic_order": "none"}, "notes_on_the_results": {"notes": ["Charges from +1 to −1 were calculated, in a supercell of 48 atoms whose images lie 10.5 Å apart. There, at one mean-value k-point, away from Γ, VASP relaxed eleven defect structures with PBEsol, and then, with r²SCAN, the best at each charge that the defect held. A relaxation stops, often at its first step in the second functional, once it is predicted to gain under 4 meV more in the first or 8 meV in the second, and that gain is counted. One that runs out of steps may have up to 50 meV left. The size correction (after Kumagai and Oba) uses a static permittivity of 14.1 to 19.0 by axis, from our DFT code's perturbation theory with r²SCAN. That functional gives this crystal a direct gap of only 0.50 eV, so the permittivity is a rough one, from a coarse k-mesh that avoids the points of high symmetry.", "Aligned by the mean electrostatic potential, HSE06's valence-band top lies 0.64 eV below r²SCAN's, and its conduction-band bottom 0.18 eV above r²SCAN's, whose gap is 0.51 eV with the supercell's settings. These values leave out spin–orbit coupling, which narrows the ground state's gap by 0.03 eV. Unless it is said below, a deep level stays put while those edges move, so its depth changes by that edge's shift.", "The level (+1/0) is shallow: no deeper state of its electron was found by a search that began in PBEsol, and a hydrogen-like model with a calculated band mass of 0.14 free-electron masses binds it by under 0.01 eV. No negative state was found to be stable in the gap (though the crossing (+1/−1) lies only 0.26 eV inside the conduction band).", "At a charge of +1, it has 1 S at 1.37 Å.", "At a charge of −1 it or the atoms near it can rearrange, but the best such structure that was found misses being stable by 0.54 eV where it comes nearest: it has 1 Al at 1.65 Å."]}, "run_times": {"this_property": ["Our DFT code, r²SCAN single point (8 atoms, 4×4×4 k-mesh): 11 s on 4 vCPUs (Intel Xeon Platinum 8259CL).", "Our DFT code, HSE06 single point with band energies (8 atoms, 5×5×5 k-mesh, bands at 1 k-point): 36 s on 16 vCPUs (AMD EPYC).", "Our DFT code, r²SCAN single point with band energies (8 atoms, 5×5×5 k-mesh, bands at 4 k-points): 7 s on 4 vCPUs (Intel Xeon).", "Our DFT code, r²SCAN DFPT permittivity and Born charges with their ground state (8 atoms, 4×4×4 k-mesh): 10 min on 4 vCPUs (Intel Xeon Platinum 8259CL).", "Our DFT code, r²SCAN DFPT Γ-point phonons with their ground state (8 atoms, 4×4×4 k-mesh): 30 min on 4 vCPUs (Intel Xeon Platinum 8259CL).", "pydefect, finite-size charge corrections, 13 runs: 2 to 4 s each on 4 vCPUs (Intel Xeon), summing to 40 s.", "Its runs, timed or not, include those on the perfect crystal, and any on an element, but not those behind its hull of competing phases."]}}